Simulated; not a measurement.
{"formula": "Ti2Rh5Ir", "space_group": "Pbam", "property": "optical response and colour of a metal", "method": {"name": "r²SCAN", "program": "dft", "known_error": "In our tests on 21 metals, its reflectance near 633 nm missed the measured one by 4 percentage points in the median, but by 19 to 28 in copper, TiN and AuAl₂, and in an earlier test by 38 in VN."}, "notes": ["The spectrum is that of independent particles, without local fields or spin–orbit coupling. The free electrons' damping isn't calculated, but taken as 0.1 eV. The transitions between bands are smeared by 0.1 eV, and their lifetimes, which would smooth peaks and dips, are left out.", "A reflectance is a flat surface's at normal incidence, and the colour is that of its mirror reflection in daylight. They and ε are means over polarisations. The film is free-standing and has that mean ε, and the sunlight is AM1.5G. The sphere is far smaller than the wavelength, and a value for a range is a mean over photon energy.", "The lowest plasmon is taken as the first energy at which ε₁ rises through zero with an ε₂ under 2, or under 5 if that zero is sharp. The strongest peak of energy loss can lie far higher. Over 8 eV ε₁ often grazes zero, so the plasmon can be many eV wide, and another zero could have counted. Its energy hasn't been tested against measurement."], "values": {"unscreened_plasma_energy_of_free_electrons_eV": 5.33, "least_unscreened_plasma_energy_over_polarisations_eV": 5.24, "polarisation_of_plasmon_and_onset": "none, as they are those of the mean ε", "lowest_plasmon_eV": 9.76, "interband_onset_eV": null, "reflectance_percent": {"450 nm": 71, "550 nm": 65, "633 nm": 65, "650 nm": 65}, "permittivity_at_633_nm": {"ε1": 3.4, "ε2": 45}, "interband_ε2": {"0.5 eV": 42, "0.75 eV": 36, "1 eV": 52, "1.25 eV": 43, "1.5 eV": 41, "2 eV": 44, "3 eV": 29, "5 eV": 6.7}, "colour_CIELAB": {"L*": 84, "a*": 3, "b*": -4, "C*": 5}, "sunlight_absorbed_by_an_opaque_piece_percent": 33, "daylight_through_a_10_nm_film_percent": 9, "width_of_hyperbolic_range_eV": 0.0, "absorption_of_a_small_sphere_in_water_um2_per_um3": {"400 to 700 nm": 6.3, "700 to 1350 nm": 3.1}, "mean_interband_ε2_from_800_to_2500_nm": 42}, "structure": {"cell": {"a": 5.412, "b": 10.826, "c": 3.823}, "sites": [["Ti", "4g", 0.2493, 0.3752, 0], ["Rh", "2b", 0, 0, 0.5], ["Rh", "4g", 0.2503, 0.6245, 0], ["Rh", "4h", 0.0003, 0.2509, 0.5], ["Ir", "2d", 0, 0.5, 0.5]], "relaxed_in": "r²SCAN", "starting_structure": "a calculated one from the Alexandria database"}, "ground_state": {"method": "r²SCAN", "program": "dft", "energy_above_hull_meV_per_atom": 0, "magnetic_order": "none"}, "notes_on_the_results": {"notes": ["The free electrons' plasma energy is 5.33 eV (5.5 along a, 5.2 along b and 5.3 along c). The mean ε₁ first rises through zero at 0.83 eV, but with an ε₂ of 47 that is too damped to count as a plasmon. The lowest zero that is sharp, or has little loss, is the plasmon at 9.76 eV.", "Up to 8 eV, the mean ε₂ of the transitions between bands has a local peak of 52 at 1.0 eV. It is already over 1 at 0.3 eV, the lowest energy that is looked at, so no onset is given. A clear window, in which it stays under 1 just above the plasmon, is looked for only where the plasmon lies under 5 eV.", "The absorption of a small sphere of it in water has no strong, clear peak between 0.5 and 5 eV, but rises to 56 μm² per μm³ by 5 eV. The sphere's plasmon needs ε₁ near −3.5 and a small ε₂.", "From 1.02 eV to 1.24 eV, ε₁ is negative for one polarisation and positive for another, and that is the widest of several such stretches. But to count as hyperbolic it has to be larger in size than ε₂ in both, and no such range is 0.05 eV wide. Within that stretch it comes nearest at 1.14 eV, where ε is −0.94 + 50i along a, −2.0 + 50i along b and 2.2 + 51i along c."]}, "run_times": {"this_property": ["r²SCAN single point with independent-particle optics (16 atoms, 252 k-points, 126-point k-mesh for the optics, 280 bands, k·p interpolation between the k-points): 6.0 min on 4 vCPUs (Intel Xeon)."]}}